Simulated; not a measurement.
{"formula": "Ga(NH3)F3", "space_group": "Aem2", "property": "relaxed structure and formation energy", "method": {"name": "r²SCAN+rVV10", "program": "dft", "known_error": "On layered crystals in our tests, it missed measured formation enthalpies by 0.08 eV per atom and volumes by 1.9% on average; but in 131 F-rich crystals, r²SCAN+rVV10, mostly without a U, made every volume smaller than the measured one, by 6% on average. Its competing phases and elements may have used one too. Put on one zero, their energies agreed within 0.13 meV per atom in nine of ten, but about one magnetic run in fifty ended in another state."}, "notes": ["The hull is built from a list of measured and predicted phases of these elements, in the same method. Most of those were relaxed by a learned potential and then loosely by DFT, which in a few left the potential's cell as it was.", "The formation energy leaves out zero-point energy, which matters with so much hydrogen, and in our tests those of compounds rich in N–H bonds lay 0.06 to 0.19 eV per atom below their measured enthalpies.", "A label such as H1 counts that element's sites, in the structure's order.", "Our list of phases has no other structure of this formula, so none was compared.", "The gap in r²SCAN+rVV10 is typically 20 to 30% too narrow, by our tests."], "caution": "Some of these results are doubtful; see the notes after them.", "structure": {"cell": {"a": 5.416, "b": 5.428, "c": 9.566}, "sites": [["Ga", "4c", 0.2514, 0.25, 0], ["N", "4c", 0.2022, 0.25, 0.2038], ["H", "4c", 0.0198, 0.25, 0.2319], ["H", "8d", 0.2813, 0.0981, 0.2481], ["F", "4a", 0, 0, 0.4765], ["F", "4b", 0.5, 0, 0.0175], ["F", "4c", 0.2951, 0.25, 0.8087]], "relaxed_in": "r²SCAN+rVV10", "before_relaxation": {"source": "a measured one from the Crystallography Open Database", "space_group": "Aem2", "cell": {"a": 5.446, "b": 5.446, "c": 9.866}, "sites": [["Ga", "4c", 0.2505, 0.25, 0], ["N", "4c", 0.231, 0.25, 0.1868], ["H", "4c", 0.065, 0.25, 0.2138], ["H", "8d", 0.27, 0.129, 0.2208], ["F", "4a", 0, 0, 0.4846], ["F", "4b", 0.5, 0, 0.0044], ["F", "4c", 0.2763, 0.25, 0.8048]]}}, "values": {"formation_energy_eV_per_atom": -1.745, "energy_above_hull_meV_per_atom": 0, "cohesive_energy_eV_per_atom": 3.93, "band_gap_eV": 6.34, "gap_is_direct": false, "least_direct_gap_eV": 6.46, "density_g_per_cm3": 3.4, "volume_Å3_per_atom": 8.79, "magnetic_order": "none", "dimensions_of_bonding": 2, "is_polar": true, "nearest_neighbours_Å": {"N–H": 1.02, "Ga–F": 1.84}, "neighbours": {"Ga": "5 F (1 at 1.84, 2 at 1.92 and 2 at 1.94 Å) and 1 N at 1.97 Å [GaF₅N octahedron]", "N": "3 H at 1.02 Å and 1 Ga at 1.97 Å", "H1 and H2": "1 N at 1.02 Å, facing 1 F at 1.86 to 1.98 Å (N–H···F 155 to 172°)", "F1 and F2": "2 Ga at 1.92 to 1.94 Å (167 to 170° apart)", "F3": "1 Ga at 1.84 Å"}, "shortest_distances_of_other_pairs_Å": {"Ga–Ga": 3.82}, "lowest_mixture_of_other_formulas": [{"formula": "Ga(NH3)2F3", "space_group": "C2/m", "share_of_atoms": 0.75, "formation_energy_eV_per_atom": -1.324, "structure_is_from": "the Materials Project"}, {"formula": "GaF3", "space_group": "R-3c", "share_of_atoms": 0.25, "formation_energy_eV_per_atom": -2.944, "structure_is_from": "the Materials Project"}], "energy_above_that_mixture_meV_per_atom": -16}, "measured": ["Measured at an unlisted temperature: a = 5.446 Å, b = 5.446 Å and c = 9.866 Å (Roos and Meyer, Zeitschrift für anorganische und allgemeine Chemie 625, 1129, 1999; COD 1521862). The relaxed volume is 3.9% smaller. In the measured cell, the relaxed fractional coordinates put every atom but H within 0.20 Å of its measured place, and every H within 0.29 Å. A measured place of H is often rough, above all where it was found with X-rays, which hardly see H and put it too near the atom that it is bonded to. One Ga atom's nearest N in the measured crystal lies at 1.85 Å, and in the relaxed one those two lie 1.97 Å apart. Either the calculation or the measurement may be at fault, since published coordinates are often much less sure than the cell.", "Measured: volume 9.14 Å³/atom (diffraction)."], "notes_on_the_results": {"notes": ["DFT reaches this structure both by itself and after a learned potential has taken the relaxation's first steps. Its relaxation looked for no distortion of lower symmetry, except any that an order of spins or orbitals brings. A separate calculation of its harmonic phonons, in the same method, gave an imaginary mode. That may mean that the crystal would distort at 0 K. These values are for the structure as given.", "Through its 1 N and 5 F, Ga shares corners with 4 Ga (Ga–F–Ga 167 to 170°).", "The strongest bonds, judged by their lengths, form layers, and the shortest contact between those is H–F at 1.86 Å. Between atoms other than H it is N–F at 2.87 Å.", "The formation energy is relative to α-Ga, N₂ molecules, H₂ molecules and F₂ molecules.", "The relaxed crystal is itself among the listed phases, one from the Materials Project, and the Materials Project or the COD lists a sample in its space group.", "No moments survive from a start with parallel spins.", "The band gap is indirect, from a point near k = (0.5, 0.52, 0) to Γ. The least direct gap lies at Γ. Here k is in the reciprocal axes of the conventional cell."]}, "run_times": {"relaxation_and_ground_state": ["r²SCAN+rVV10 single point, 2 runs (16 atoms, 72 k-points, spin-polarised): 9 to 11 s each on 4 vCPUs (AMD EPYC).", "r²SCAN+rVV10 relaxation, 2 runs (16 atoms): 7 s (256 k-points, 2 steps) and 8 s (72 k-points, 9 steps) on 16 vCPUs (AMD EPYC).", "r²SCAN+rVV10 relaxation, 2 runs (16 atoms): 13 s (36 k-points, 8 steps) and 14 s (48 k-points, 5 steps) on 4 vCPUs (AMD EPYC).", "r²SCAN+rVV10 single point with band energies (16 atoms, 72 k-points, bands at 101 k-points): 8 s on 16 vCPUs (AMD EPYC).", "r²SCAN+rVV10 single point with band energies, 2 runs (16 atoms, 72 k-points): 5 s (bands at 17 k-points) and 7 s (bands at 14 k-points) on 4 vCPUs (AMD EPYC).", "Together these used 10 vCPU-minutes."]}}